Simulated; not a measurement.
{"formula": "Na2Te", "space_group": "Fm-3m", "property": "the band gap as a Kohn–Sham gap plus an explicit derivative discontinuity", "method": {"name": "the GLLB-SC potential, starting from the crystal as relaxed in r²SCAN+rVV10", "program": "GPAW 26.7.0", "run_in": "GLLB-SC", "in_general": "Kuisma and colleagues' potential (2010) models exact exchange, and jumps when an electron is added. It runs self-consistently on the ground state's structure, in any antiferromagnetic order, without spin–orbit coupling. Against measured gaps (Tran and Blaha's list, 2017), at measured cells, ours err by 0.35 eV without bias for 29 common s–p semiconductors. They average 0.8 eV too high for 19 wide-gap insulators, and 0.9 too low for four copper(I) compounds. GPAW gives the levels and the discontinuity, and our own scripts find the band edges. Any check in JDFTx uses pseudopotentials from an atomic solver of our own, since it can't read GPAW's files."}, "structure": {"cell": {"a": 7.239}, "sites": [["Na", "8c", 0.25, 0.25, 0.25], ["Te", "4a", 0, 0, 0]], "relaxed_in": "r²SCAN+rVV10", "starting_structure": "a measured one from the Crystallography Open Database"}, "values": {"band_gap_in_GLLB-SC_in_eV": 4.55, "excess_of_the_least_direct_gap_over_the_band_gap_in_GLLB-SC_in_eV": 0}, "notes_on_the_results": {"notes": ["Band gap in GLLB-SC, by GPAW, on the structure that r²SCAN+rVV10 gave: 4.55 eV, direct, at Γ.", "The Kohn–Sham levels lie 2.91 eV apart, and the derivative discontinuity raises the empty ones by 1.64 eV.", "Band gap in r²SCAN+rVV10 itself, by our DFT code in the ground state: 2.64 eV, direct, at Γ."]}, "run_times": {"this_calculation": ["GPAW, GLLB-SC ground state and band-edge search (3 atoms, 5×5×5 k-mesh): 23 s on 16 vCPUs (AMD EPYC)."]}}